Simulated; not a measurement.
{"material": "amorphous Al₀.₆Ta₀.₄O₁.₉ on monolayer WSe₂", "family": "amorphous insulators on monolayer channels", "design": {"channel": "WSe2", "host": "Al", "guest": "Ta", "share": 0.4, "nitrogen": 0}, "what": "one cell of amorphous Al₀.₆Ta₀.₄O₁.₉", "formula": "Al23Ta15O72", "method": "Quenched from the melt with the learned potential PET-MAD, which also gave the vibrations, and relaxed with its cell in r²SCAN (our DFT code). The gap with vibrations is from one snapshot, so its difference from the gap at rest is noisy. A gap is at Γ. It passes over one filled level for every 20 anions, and up to as many empty ones that are spread over fewer than ten atoms. The optical permittivity is from r²SCAN in VASP.", "check_against_measurements": {"summary": "This method failed its check, against 20 barriers for holes by photoemission on MoS₂ and WS₂ of one or more layers. A change of insulator was 1.31 eV off (root mean square), where 0.5 was allowed and predicting no change gives 1.28. The values were 1.0 eV off, and the worst, one each of TiO₂ and ZnO, 2.5 eV. Three changes of channel on silica were 0.95 eV off, against 0.57. Six conduction edges by internal photoemission were from 0.4 eV too low to 1.4 eV too high. These figures are from before hydrogen was tethered to the anions in the melt. The channel's gap, which the barrier for electrons subtracts, is unchecked, as are the density, the permittivity and the bonds.", "properties": {}}, "caveats": ["By our own rule, a cell is partly crystallised if its cations' strongest Bragg peak is over half a perfect crystal's. Glassy ones have 0.15 to 0.4 of it, and some lie between.", "The hybrid's gaps of these glasses can miss those of real films by about 2 eV either way. Silica's is 9.9 eV against a measured 8.9 (Afanas'ev and Stesmans, 2000)."], "quench_ps": 14.1, "partly_crystallised": false, "density_g_cm3": 5.059, "optical_permittivity_zz": 3.085, "gap_ev": {"r2scan": 4.205, "hse06": 5.342, "dielectric_dependent_pbe0": 6.838, "dielectric_dependent_pbe0_with_vibrations": 6.488}, "cations": {"Al": {"anions_around": 4.435, "median_bond_angstrom": 1.799}, "Ta": {"anions_around": 5.4, "median_bond_angstrom": 1.95}}, "largest_force_left_ev_angstrom": 0.026, "structure_from_learned_potential": {"lattice_angstrom": [[11.459, 0.0, 0.0], [0.0, 11.459, 0.0], [0.0, 0.0, 11.459]], "sites_fractional": [["O", 0.6951, 0.6714, 0.5561], ["Al", 0.7697, 0.1477, 0.765], ["O", 0.0687, 0.483, 0.8682], ["O", 0.9475, 0.9998, 0.5155], ["Al", 0.3312, 0.0511, 0.7598], ["O", 0.5883, 0.5258, 0.1693], ["Al", 0.4078, 0.5993, 0.6701], ["O", 0.5152, 0.1258, 0.9923], ["O", 0.6803, 0.8329, 0.3597], ["Ta", 0.9177, 0.5868, 0.902], ["O", 0.1748, 0.6831, 0.1838], ["Ta", 0.9899, 0.8421, 0.5154], ["O", 0.8975, 0.4534, 0.4964], ["Ta", 0.1062, 0.0333, 0.9508], ["O", 0.5514, 0.6615, 0.976], ["O", 0.2433, 0.5845, 0.4057], ["O", 0.4417, 0.7392, 0.589], ["Ta", 0.7906, 0.9595, 0.0003], ["Al", 0.5237, 0.179, 0.8482], ["O", 0.8204, 0.6218, 0.3149], ["O", 0.3714, 0.5385, 0.8167], ["Al", 0.8369, 0.1019, 0.5053], ["Al", 0.2118, 0.303, 0.6311], ["O", 0.0334, 0.5107, 0.2997], ["Ta", 0.717, 0.1495, 0.2622], ["O", 0.3562, 0.9671, 0.5316], ["O", 0.258, 0.1084, 0.8919], ["O", 0.2094, 0.3533, 0.7817], ["Al", 0.4658, 0.6049, 0.2343], ["Al", 0.5732, 0.3796, 0.2163], ["O", 0.2317, 0.63, 0.9643], ["O", 0.0625, 0.2088, 0.9163], ["O", 0.2819, 0.9034, 0.7458], ["O", 0.4255, 0.2893, 0.8384], ["O", 0.9682, 0.0386, 0.0453], ["Ta", 0.5197, 0.8213, 0.0502], ["O", 0.5067, 0.6722, 0.3653], ["Ta", 0.0149, 0.322, 0.8136], ["O", 0.0982, 0.0633, 0.2332], ["Al", 0.6058, 0.0623, 0.5468], ["O", 0.0244, 0.6554, 0.4967], ["Al", 0.0081, 0.3337, 0.5155], ["Ta", 0.1777, 0.1929, 0.2914], ["O", 0.4817, 0.065, 0.757], ["O", 0.7076, 0.3093, 0.2353], ["O", 0.5825, 0.9131, 0.5424], ["O", 0.7249, 0.0729, 0.1197], ["Ta", 0.4495, 0.1191, 0.1355], ["Al", 0.3447, 0.1271, 0.5204], ["O", 0.2535, 0.6533, 0.6375], ["O", 0.877, 0.4159, 0.8918], ["O", 0.4456, 0.4829, 0.5779], ["O", 0.6436, 0.4716, 0.9242], ["Al", 0.2315, 0.4945, 0.8816], ["O", 0.8553, 0.8359, 0.9196], ["O", 0.6672, 0.7414, 0.1413], ["O", 0.3476, 0.5102, 0.1887], ["O", 0.3869, 0.8217, 0.9564], ["O", 0.8711, 0.2485, 0.521], ["O", 0.264, 0.1444, 0.6553], ["O", 0.1537, 0.8472, 0.521], ["O", 0.8769, 0.1105, 0.2922], ["O", 0.932, 0.8133, 0.6639], ["Al", 0.5181, 0.5516, 0.8723], ["O", 0.8685, 0.2611, 0.7594], ["O", 0.6354, 0.9078, 0.9729], ["Al", 0.9627, 0.8266, 0.8115], ["Ta", 0.2988, 0.8364, 0.6021], ["Al", 0.326, 0.3601, 0.1315], ["O", 0.1323, 0.4338, 0.5587], ["O", 0.7038, 0.0881, 0.4228], ["O", 0.2657, 0.3815, 0.9912], ["O", 0.7358, 0.0864, 0.6323], ["O", 0.0473, 0.9586, 0.827], ["O", 0.8059, 0.0583, 0.8775], ["Al", 0.6712, 0.5922, 0.0529], ["Ta", 0.1886, 0.5383, 0.2654], ["Al", 0.1583, 0.5827, 0.5377], ["Ta", 0.4817, 0.3507, 0.4947], ["O", 0.4709, 0.3077, 0.1288], ["O", 0.4044, 0.7262, 0.1529], ["O", 0.2036, 0.3593, 0.2327], ["O", 0.6445, 0.341, 0.5042], ["O", 0.8644, 0.8928, 0.1628], ["O", 0.2937, 0.1243, 0.3737], ["O", 0.2926, 0.1811, 0.1401], ["O", 0.0286, 0.7039, 0.8738], ["O", 0.9194, 0.8206, 0.3674], ["Al", 0.7024, 0.5949, 0.6881], ["Al", 0.2879, 0.2669, 0.8867], ["Al", 0.9565, 0.0178, 0.2017], ["Ta", 0.7886, 0.7713, 0.2619], ["O", 0.0564, 0.2686, 0.6566], ["O", 0.8266, 0.6032, 0.0365], ["O", 0.559, 0.6083, 0.7371], ["O", 0.7375, 0.4428, 0.6872], ["O", 0.4605, 0.9516, 0.1414], ["O", 0.0813, 0.2518, 0.4062], ["Al", 0.9348, 0.5683, 0.4021], ["Al", 0.735, 0.379, 0.8324], ["O", 0.4955, 0.1684, 0.5268], ["O", 0.1758, 0.9011, 0.0282], ["Al", 0.7808, 0.37, 0.5554], ["O", 0.5456, 0.1365, 0.2663], ["Ta", 0.2603, 0.7544, 0.0545], ["Ta", 0.5822, 0.7618, 0.4829], ["O", 0.3204, 0.295, 0.519], ["O", 0.4846, 0.3991, 0.3416], ["O", 0.8163, 0.63, 0.786], ["O", 0.6609, 0.2416, 0.8209]]}, "structure_after_r2scan": {"lattice_angstrom": [[11.516, 0.105, 0.138], [0.105, 11.076, -0.199], [0.138, -0.199, 11.553]], "sites_fractional": [["O", 0.6863, 0.6543, 0.5617], ["Al", 0.7807, 0.1302, 0.749], ["O", 0.0742, 0.4906, 0.8803], ["O", 0.948, 0.9885, 0.4732], ["Al", 0.3193, 0.062, 0.7587], ["O", 0.5916, 0.5243, 0.17], ["Al", 0.4033, 0.5937, 0.6877], ["O", 0.5306, 0.1363, 0.9833], ["O", 0.6779, 0.8195, 0.3641], ["Ta", 0.9174, 0.6113, 0.8889], ["O", 0.1995, 0.7248, 0.2234], ["Ta", 0.9877, 0.8356, 0.5272], ["O", 0.8924, 0.4608, 0.4842], ["Ta", 0.1123, 0.0633, 0.9854], ["O", 0.5487, 0.633, 0.9749], ["O", 0.2449, 0.596, 0.4263], ["O", 0.4464, 0.729, 0.6051], ["Ta", 0.7964, 0.9461, 0.9859], ["Al", 0.5299, 0.1962, 0.8455], ["O", 0.8107, 0.5974, 0.294], ["O", 0.3566, 0.5497, 0.834], ["Al", 0.8397, 0.1002, 0.4717], ["Al", 0.204, 0.2934, 0.6243], ["O", 0.0398, 0.5463, 0.3052], ["Ta", 0.7059, 0.1394, 0.254], ["O", 0.3584, 0.9475, 0.5137], ["O", 0.2661, 0.1313, 0.8958], ["O", 0.2107, 0.3405, 0.7765], ["Al", 0.4715, 0.6129, 0.2352], ["Al", 0.5682, 0.3784, 0.2176], ["O", 0.2006, 0.6548, 0.0018], ["O", 0.0625, 0.2284, 0.9409], ["O", 0.2886, 0.9072, 0.7443], ["O", 0.4492, 0.3343, 0.8622], ["O", 0.9502, 0.034, 0.0414], ["Ta", 0.5278, 0.8021, 0.0326], ["O", 0.4991, 0.6684, 0.3737], ["Ta", 0.0236, 0.3273, 0.8189], ["O", 0.0857, 0.0963, 0.1895], ["Al", 0.61, 0.0609, 0.5408], ["O", 0.022, 0.6514, 0.5293], ["Al", 0.0012, 0.3395, 0.5163], ["Ta", 0.1753, 0.2021, 0.2862], ["O", 0.4638, 0.097, 0.7531], ["O", 0.7012, 0.302, 0.2264], ["O", 0.5839, 0.9097, 0.5546], ["O", 0.7303, 0.0468, 0.1166], ["Ta", 0.4469, 0.1223, 0.1178], ["Al", 0.3383, 0.1106, 0.5047], ["O", 0.2536, 0.6522, 0.6509], ["O", 0.8864, 0.4382, 0.8596], ["O", 0.4266, 0.4674, 0.591], ["O", 0.6567, 0.4459, 0.9254], ["Al", 0.222, 0.5278, 0.908], ["O", 0.8928, 0.8147, 0.9353], ["O", 0.6647, 0.745, 0.1367], ["O", 0.3478, 0.5253, 0.1924], ["O", 0.3862, 0.7993, 0.9537], ["O", 0.8685, 0.2487, 0.5186], ["O", 0.253, 0.1326, 0.6408], ["O", 0.1499, 0.8453, 0.5351], ["O", 0.8693, 0.1161, 0.2956], ["O", 0.9326, 0.8622, 0.6775], ["Al", 0.5078, 0.4989, 0.8754], ["O", 0.876, 0.2426, 0.7925], ["O", 0.6477, 0.8829, 0.9519], ["Al", 0.9906, 0.8475, 0.8141], ["Ta", 0.2998, 0.8284, 0.6038], ["Al", 0.3217, 0.3716, 0.1354], ["O", 0.13, 0.4284, 0.5595], ["O", 0.6948, 0.0835, 0.4108], ["O", 0.2632, 0.3998, 0.9975], ["O", 0.7465, 0.0801, 0.6116], ["O", 0.0737, 0.9748, 0.8571], ["O", 0.8061, 0.0231, 0.8518], ["Al", 0.6756, 0.5675, 0.0417], ["Ta", 0.1956, 0.566, 0.2821], ["Al", 0.1568, 0.5816, 0.5554], ["Ta", 0.4727, 0.3431, 0.4912], ["O", 0.466, 0.3145, 0.1258], ["O", 0.4216, 0.7393, 0.159], ["O", 0.2083, 0.3717, 0.2462], ["O", 0.6367, 0.3409, 0.4972], ["O", 0.8851, 0.8759, 0.1916], ["O", 0.2792, 0.1066, 0.3597], ["O", 0.289, 0.1887, 0.1304], ["O", 0.0413, 0.7007, 0.8202], ["O", 0.9005, 0.7608, 0.401], ["Al", 0.6943, 0.5853, 0.6958], ["Al", 0.3012, 0.2917, 0.8858], ["Al", 0.9486, 0.0212, 0.1969], ["Ta", 0.7834, 0.7547, 0.2565], ["O", 0.0465, 0.27, 0.6583], ["O", 0.8262, 0.6034, 0.0289], ["O", 0.5518, 0.5738, 0.7475], ["O", 0.7454, 0.4328, 0.6817], ["O", 0.4566, 0.9534, 0.1086], ["O", 0.0736, 0.2508, 0.4029], ["Al", 0.9261, 0.5943, 0.4056], ["Al", 0.7535, 0.3636, 0.8214], ["O", 0.4892, 0.1578, 0.5162], ["O", 0.1944, 0.9291, 0.0538], ["Al", 0.7741, 0.3757, 0.5387], ["O", 0.5376, 0.13, 0.2519], ["Ta", 0.2706, 0.7782, 0.0785], ["Ta", 0.5807, 0.754, 0.49], ["O", 0.3108, 0.2823, 0.5052], ["O", 0.4774, 0.3975, 0.3418], ["O", 0.8021, 0.6439, 0.7857], ["O", 0.6672, 0.2305, 0.7975]]}, "run_times": ["r²SCAN and HSE06 on the channel in our DFT code, 2 runs (3 to 12 atoms): 24 to 45 s each on 16 vCPUs (AMD EPYC, Intel Xeon).", "melt, quench and vibrations of the glass with PET-MAD, 6 runs (110 atoms): 2,132 to 2,252 s each on 4 vCPUs (AMD EPYC).", "r²SCAN relaxation of the glass in our DFT code, 6 runs (110 atoms): 205 to 323 s each on 16 vCPUs (AMD EPYC, Intel Xeon).", "levels of the glass in our DFT code, once with HSE06 and twice with dielectric-dependent PBE0, 6 runs (110 atoms): 183 to 778 s each on 16 vCPUs (AMD EPYC, Intel Xeon).", "melt and quench of the film with PET-MAD, 16 runs (140 atoms): 968 to 2,696 s each on 4 vCPUs (AMD EPYC, Intel Xeon).", "relaxation of the sheet on the film with PET-MAD and D3, 16 runs (176 atoms): 265 to 704 s each on 4 vCPUs (AMD EPYC, Intel Xeon).", "r²SCAN+rVV10 relaxation of the stack in our DFT code, 16 runs (176 atoms): 73 to 151 s each on 16 vCPUs (AMD EPYC, Intel Xeon)."]}